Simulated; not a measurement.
{"formula": "Mg3Ru2PtSn3", "space_group": "P-62m", "property": "relaxed structure and formation energy", "method": {"name": "r²SCAN", "program": "dft", "known_error": "On alloys and other crystals with few anions or none in our tests, it missed measured formation enthalpies by 0.05 eV per atom and volumes by 1.5% on average. Its competing phases and elements may have used any of our builds. Put on one zero, their energies agreed within 0.13 meV per atom in nine of ten, but about one magnetic run in fifty ended in another state."}, "notes": ["A learned potential took the relaxation's first steps, and DFT finished it. No distortion of lower symmetry was looked for, except any that an order of spins or orbitals brings, so the crystal may be unstable against one.", "The values with spin–orbit coupling rest on a further run, with no atom moved. All the others leave it out.", "The hull is built from a list of measured and predicted phases of these elements, in the same method. Most of those were relaxed by a learned potential and then loosely by DFT, which in a few left the potential's cell as it was.", "In our tests the cohesive energies of 22 transition metals missed by 0.4 eV per atom on average, and a compound carries its elements' errors in proportion.", "The states at the Fermi level are averaged over about 0.1 eV.", "Our list of phases has no other structure of this formula, so none was compared.", "r²SCAN puts grey tin, the reference for Sn, about 0.1 eV per atom too far below white tin, the metal (against the real difference in Mehl et al., arXiv:2010.07168). So a metal's formation energy can be about 0.1 eV too high for each Sn atom, as our fit to measured intermetallics also finds, with a wide scatter. That changes its energy above the hull only where elemental Sn is a competing phase."], "structure": {"cell": {"a": 7.468, "c": 3.303}, "sites": [["Mg", "3f", 0.2738, 0, 0], ["Ru", "2c", "1/3", "2/3", 0], ["Pt", "1b", 0, 0, 0.5], ["Sn", "3g", 0.6167, 0, 0.5]], "relaxed_in": "r²SCAN", "before_relaxation": {"source": "a calculated one from the Alexandria database", "space_group": "P-62m", "cell": {"a": 7.521, "c": 3.331}, "sites": [["Mg", "3f", 0.274, 0, 0], ["Ru", "2c", "1/3", "2/3", 0], ["Pt", "1b", 0, 0, 0.5], ["Sn", "3g", 0.616, 0, 0.5]]}}, "values": {"formation_energy_eV_per_atom": -0.307, "energy_above_hull_meV_per_atom": 80, "cohesive_energy_eV_per_atom": 3.99, "band_gap_eV": 0.0, "states_at_fermi_level_per_eV_per_atom": 0.42, "unenhanced_sommerfeld_coefficient_mJ_per_K2_per_mol_of_atoms": 0.98, "density_g_per_cm3": 8.6, "volume_Å3_per_atom": 17.73, "magnetic_order": "none", "formation_energy_with_spin_orbit_eV_per_atom": -0.298, "band_gap_with_spin_orbit_eV": 0.0, "states_at_fermi_level_with_spin_orbit_per_eV_per_atom": 0.42, "dimensions_of_bonding": 3, "is_polar": false, "nearest_neighbours_Å": {"Mg–Pt": 2.63, "Mg–Ru": 2.74, "Ru–Sn": 2.85}, "neighbours": {"Mg": "2 Pt at 2.63 Å, 2 Ru at 2.74 Å, 6 Sn (4 at 3.04 and 2 at 3.05 Å) and 2 Mg at 3.30 Å", "Ru": "3 Mg at 2.74 Å, 6 Sn at 2.85 Å and 2 Ru at 3.30 Å", "Pt": "6 Mg at 2.63 Å and 3 Sn at 2.86 Å", "Sn": "4 Ru at 2.85 Å, 1 Pt at 2.86 Å, 6 Mg (4 at 3.04 and 2 at 3.05 Å) and 2 Sn at 3.30 Å"}, "shortest_distances_of_other_pairs_Å": {"Pt–Pt": 3.3}, "lowest_mixture_of_other_formulas": [{"formula": "MgRuSn", "space_group": "P4/nmm", "share_of_atoms": 0.667, "formation_energy_eV_per_atom": -0.215, "structure_is_from": "OQMD"}, {"formula": "MgPtSn", "space_group": "F-43m", "share_of_atoms": 0.333, "formation_energy_eV_per_atom": -0.731, "structure_is_from": "OQMD"}], "energy_above_that_mixture_meV_per_atom": 80}, "notes_on_the_results": {"notes": ["The formation energy is relative to hcp Mg, hcp Ru, fcc Pt and grey Sn.", "No lower state came from starting with parallel or opposed spins."]}, "run_times": {"relaxation_and_ground_state": ["The learned potential PET-MAD, first guess at the structure, which DFT may not use (9 atoms): 11 s on 4 vCPUs (AMD EPYC).", "r²SCAN single point, 11 runs: from 12 s (9 atoms, 275 k-points, light settings) to 47 s (18 atoms, 150 k-points, spin-polarised, light settings) on 4 vCPUs (AMD EPYC), summing to 4.0 min.", "r²SCAN single point (18 atoms, 198 k-points, spin-polarised, light settings): 24 s on 16 vCPUs (AMD EPYC).", "r²SCAN relaxation (9 atoms, 275 k-points, 5 steps): 21 s on 4 vCPUs (AMD EPYC).", "r²SCAN single point with band energies (9 atoms, 324 k-points, bands at 144 k-points): 11 s on 16 vCPUs (AMD EPYC).", "r²SCAN single point with density of states (9 atoms, 144 k-points, 1,152-point k-mesh for the density of states): 26 s on 4 vCPUs (AMD EPYC).", "r²SCAN+SOC single point with density of states (9 atoms, 144 k-points, 1,152-point k-mesh for the density of states): 21 s on 16 vCPUs (AMD EPYC).", "Together these used 35 vCPU-minutes."]}}